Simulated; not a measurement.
{"formula": "YCo2NiGa4", "space_group": "R-3m", "property": "Bader charges", "method": {"name": "r²SCAN, with Bader's analysis of the density", "program": "our DFT code", "known_error": "In our tests on over 100 crystals, our DFT code's and VASP's mean charges of an element differed by 0.01 e in the median, and by about 0.3 e at most, in perchlorates, where our DFT code's match a calculation with all the electrons."}, "notes": ["Sites are numbered by element in the order of the structure's list, and are given only where an element's atoms differ by 0.05 e or more.", "A Bader charge is not an oxidation state: in a salt it's usually smaller, and in an alloy it also counts how the atoms share the space.", "Our own script averages the atoms' charges, and gives any maximum of the density on a bond between two like atoms of a non-metal or metalloid to those atoms.", "Electrons between the atoms, as in an electride, count as an atom's unless the density has a maximum there.", "The remaining notes are on the crystal's structure and ground state.", "r²SCAN puts the magnetic metals Cr, Fe and Co too low in energy beside many of their compounds, so one that has been made can seem unstable, most of all where that element is among its competing phases.", "r²SCAN can give a metal moments that are too large, or that the real one lacks, and can choose the wrong order."], "caution": "The crystal's structure or ground state is in some doubt; see the notes after the results.", "values": {"mean_charges_e": {"Y": 1.65, "Co": -0.38, "Ni": -0.38, "Ga": -0.13}, "charges_of_unlike_sites_e": {"Ga1": 0.24, "Ga2": -0.49}, "mean_basin_volumes_Å3": {"Y": 16.5, "Co": 14.3, "Ni": 12.0, "Ga": 15.9}}, "structure": {"cell": {"a": 4.044, "c": 25.611}, "sites": [["Y", "3a", 0, 0, 0], ["Co", "6c", 0, 0, 0.2309], ["Ni", "3b", 0, 0, 0.5], ["Ga", "6c", 0, 0, 0.1318], ["Ga", "6c", 0, 0, 0.4043]], "relaxed_in": "r²SCAN", "starting_structure": "a calculated one from the Alexandria database"}, "ground_state": {"method": "r²SCAN", "program": "our DFT code", "energy_above_hull_meV_per_atom": 84, "magnetic_order": "antiferromagnetic"}, "notes_on_the_results": {"notes": ["The remaining notes are on the crystal's structure and ground state.", "In its magnetic order, a distortion strains the crystal by up to 0.6%, which is averaged out in the structure that is given."]}, "run_times": {"this_property": ["Our DFT code, r²SCAN single point with Bader charges (16 atoms, 360 k-points, spin-polarised): 2.3 min on 16 vCPUs (AMD EPYC)."]}}